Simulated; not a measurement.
{"formula": "Ba3Rh4Ga4", "space_group": "I-43m", "property": "electric field gradients and quadrupole couplings", "method": {"name": "r²SCAN", "program": "dft", "known_error": "In our tests on 74 crystals, 83 quadrupole couplings of various elements lay typically 10% from the measured ones, and within 25% four times in five, though small ones can be far off."}, "notes": ["The gradients are for atoms at rest. Vzz is the tensor's principal value of largest size. A coupling is the size of eQVzz/h, for the isotope's tabulated quadrupole moment Q (Stone, IAEA, INDC(NDS)-0833, 2021)."], "caution": "Some of these results are doubtful; see the notes after them.", "values": {"sites": {"Ba": {"Vzz_1e21_V_per_m2": -15.3, "asymmetry": 0.0, "isotope": "137Ba", "quadrupole_coupling_size_MHz": 87.1, "highest_NQR_line_MHz": 43.6}, "Rh": {"Vzz_1e21_V_per_m2": -5.57, "asymmetry": 0.0}, "Ga": {"Vzz_1e21_V_per_m2": -10.1, "asymmetry": 0.0, "Vzz_axis": "along ⟨111⟩ (towards a neighbouring Rh)", "isotope": "69Ga", "quadrupole_coupling_size_MHz": 41.7, "highest_NQR_line_MHz": 20.8}}}, "structure": {"cell": {"a": 7.895}, "sites": [["Ba", "6b", 0, 0.5, 0.5], ["Rh", "8c", 0.1288, 0.1288, 0.1288], ["Ga", "8c", 0.3117, 0.3117, 0.3117]], "relaxed_in": "r²SCAN", "starting_structure": "a calculated one from the Alexandria database"}, "ground_state": {"method": "r²SCAN", "program": "dft", "energy_above_hull_meV_per_atom": 71, "magnetic_order": "none"}, "notes_on_the_results": {"notes": ["Among the atoms of Ga, Vzz lies along 4 different directions.", "By Löwdin's projections, Ga's p orbital along the axis of Vzz holds 0.78 electrons, and the two across it 0.63 each on average. These counts move charge from anions to cations, so they compare only between sites with like neighbours, and to about 0.03 electron. In our tests an imbalance of under 0.2 electron followed the gradient poorly.", "At Ba and Rh, a coarser mesh of k-points may change the gradient by up to a quarter, or by 0.04 × 10²¹ V/m² where it is small."]}, "run_times": {"this_property": ["r²SCAN single point with electric field gradients, 2 runs (11 atoms): 22 s (8×8×8 k-mesh) and 34 s (10×10×10 k-mesh) on 4 vCPUs (AMD EPYC).", "r²SCAN single point (11 atoms, 8×8×8 k-mesh): 31 s on 4 vCPUs (AMD EPYC).", "Together these used 5.8 vCPU-minutes."]}}